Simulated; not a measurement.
{"formula": "Sr3SnO", "space_group": "Pm-3m", "property": "point defect", "of": {"defect": "F on O's site"}, "method": {"name": "HSE06 supercell at one k-point, with the atoms held where r²SCAN+rVV10 left them after a search in PBEsol, and corrected for its size", "program": "VASP 6.6.1, with our DFT code for the band gap and the permittivities, and pydefect 0.10.1 for the correction", "known_error": "Twenty donors' levels were 0.13 eV from measured ones on average, but the eight deeper than 0.1 eV were 0.3 off and the worst 1.2; those tests had no host whose gap r²SCAN closes."}, "notes": ["A shallow level's depth isn't the hybrid's own, since the model takes its mass and permittivity from the study in r²SCAN.", "The values leave out spin–orbit coupling."], "caution": "Some of these results are doubtful; see the notes after them.", "values": {"host_band_gap_eV": 0.16, "stable_charges": [1, 0], "transition_levels": [{"charges": "+1/0", "above_valence_band_eV": 0.16, "below_conduction_band_eV": 0.0, "kind": "shallow donor"}]}, "structure": {"cell": {"a": 5.121}, "sites": [["Sr", "3c", 0, 0.5, 0.5], ["Sn", "1a", 0, 0, 0], ["O", "1b", 0.5, 0.5, 0.5]], "relaxed_in": "r²SCAN+rVV10", "starting_structure": "a calculated one from the Materials Project"}, "ground_state": {"method": "r²SCAN+rVV10", "program": "our DFT code", "energy_above_hull_meV_per_atom": 0, "magnetic_order": "none"}, "notes_on_the_results": {"notes": ["Charges from +1 to −1 were calculated, in a supercell of 50 atoms whose images lie 11.5 Å apart. There, at one mean-value k-point, away from Γ, VASP relaxed seven defect structures with PBEsol, and then, with r²SCAN+rVV10, the best at each charge that the defect held. A relaxation stops, often at its first step in the second functional, once it is predicted to gain under 4 meV more in the first or 8 meV in the second, and that gain is counted. One that runs out of steps may have up to 50 meV left. The size correction (after Kumagai and Oba) uses a static permittivity of 47, from our DFT code's perturbation theory with r²SCAN. That functional gives this crystal next to no gap, so the permittivity is a rough one, from a coarse k-mesh that avoids the points of high symmetry.", "VASP then ran HSE06 on two of the defect's structures and on the perfect cell, with the atoms held. Those are the states that were stable in r²SCAN or might become so, and the hybrid hasn't tested any other charge. The valence-band top is the perfect cell's highest level, moved by r²SCAN's step from its k-point to the true top, and the gap of 0.2 eV is HSE06's by our DFT code.", "As the Fermi level rises through the gap, the defect's charge goes from +1 to 0. (+1/0) is shallow: no deeper state of its electron was found, and a hydrogen-like model with a calculated band mass of 0.13 free-electron masses binds it by under 0.01 eV. No negative state was found to be stable in the gap.", "Counting from the valence-band top, the study from r²SCAN+rVV10's energies, in the same gap, has (+1/0) shallow, under 0.01 eV from the conduction-band bottom by a hydrogen-like model.", "At a charge of +1, it has 6 Sr at 2.65 Å, where O had 6 Sr at 2.56 Å.", "In HSE06 some of the charge is in a band at a charge of 0, so that state is left out.", "At a charge of −1 the extra electrons spread widely from each of the search's usual starting structures that settled in PBEsol, whose conduction band lies too low. So three distorted starting structures were relaxed again at a k-point where that band lies 0.44 eV higher. None gave a settled structure with those electrons localised in the gap. A DX centre isn't ruled out.", "These further numbers aren't settled. A state at a charge of 0 isn't counted, since some of the charge is in a band. If it is counted, then by HSE06's own states, at +1 and 0, (+1/0) lies 0.48 eV inside the conduction band. The energy of so spread an electron depends on the cell. At its one k-point, the perfect crystal's lowest empty level lies 0.64 eV above the conduction-band bottom, and the electron gains up to 0.10 eV by exchange with itself.", "With so narrow a gap in r²SCAN the bands are far from parabolic, so the band mass is rough, and so is a shallow level's depth. Only the nearest neighbours are listed, so longer bonds may be left out.", "In r²SCAN+rVV10 the crystal's bands meet or nearly do, so its step to the valence-band top is rough.", "The remaining notes are on the crystal's structure and ground state.", "The ground state's bands, in r²SCAN+rVV10, touch or overlap only slightly, and that functional can close a real gap."]}, "run_times": {"this_property": ["Our DFT code, r²SCAN single point, 2 runs (5 atoms): 6 s (5×5×5 k-mesh) and 9 s (686 k-points) on 4 vCPUs (AMD EPYC).", "Our DFT code, r²SCAN single point with band energies, 4 runs (5 atoms): from 5 s (128 k-points, bands at 4 k-points) to 22 s (500 k-points, bands at 204 k-points) on 4 vCPUs (AMD EPYC), summing to 47 s.", "Our DFT code, HSE06 single point (5 atoms, 108 k-points): 8 s on 16 vCPUs (AMD EPYC).", "Our DFT code, HSE06 single point with band energies, 3 runs (5 atoms, 108 k-points, bands at 2 k-points): 16 to 23 s each on 16 vCPUs (AMD EPYC), summing to 59 s.", "Our DFT code, r²SCAN DFPT permittivity and Born charges with their ground state (5 atoms, 54 k-points): 31 s on 4 vCPUs (AMD EPYC).", "Our DFT code, r²SCAN DFPT Γ-point phonons with their ground state (5 atoms, 54 k-points): 1.8 min on 4 vCPUs (AMD EPYC).", "pydefect, finite-size charge corrections, 7 runs: 2 to 3 s each on 4 vCPUs, summing to 16 s.", "Its runs, timed or not, include those on the perfect crystal, and the semilocal search for the defect's structures."]}}